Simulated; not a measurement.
{"formula": "CuRhS2", "space_group": "R3m", "property": "elastic stiffness", "method": {"name": "r²SCAN, from the stresses under strains of about 1% with the atoms relaxed, at 0 K", "program": "dft", "known_error": "In our tests of r²SCAN on semiconductors and insulators without moments, the bulk modulus was typically 6% from the measured one (167 crystals), and the shear modulus 4%, mostly too high (57). The strained cells have tetrahedra with Blöchl's correction."}, "notes": ["The constants are the independent ones, in Voigt's notation, with x along a and y in the plane of a and b.", "The first three moduli are a polycrystal's, as Hill's means of Reuss's and Voigt's bounds, and they give the sound speeds and the Debye temperature. The hydrostatic bulk modulus is a single crystal's, in the limit of zero pressure. The minimum conductivity is Cahill's estimate of what vibrations alone would carry in the same solid fully disordered, at high temperature, and isn't the crystal's.", "An elastically stable crystal can still have unstable vibrations.", "The remaining notes are on the crystal's structure and ground state.", "r²SCAN puts Cu's and Ag's filled d levels too high, so such a compound's gap is typically 0.6 to 1.1 eV too narrow, and can close."], "values": {"bulk_modulus_GPa": 120, "shear_modulus_GPa": 47.4, "young_modulus_GPa": 126, "poisson_ratio": 0.33, "elastically_stable": true, "elastic_constants_GPa": {"C11": 170, "C12": 75.1, "C13": 92.5, "C33": 239, "C44": 42.6, "C14": -1.0}, "density_g_per_cm3": 5.92, "hydrostatic_bulk_modulus_GPa": 118, "bulk_modulus_bounds_GPa": [118, 122], "shear_modulus_bounds_GPa": [46.9, 47.9], "universal_anisotropy_index": 0.15, "bulk_over_shear_modulus": 2.53, "young_moduli_along_x_y_z_GPa": [123, 123, 169], "linear_compressibilities_along_x_y_z_per_TPa": [3.52, 3.52, 1.46], "longitudinal_sound_speed_km_per_s": 5.56, "transverse_sound_speed_km_per_s": 2.83, "mean_sound_speed_km_per_s": 3.17, "debye_temperature_K": 373, "minimum_lattice_thermal_conductivity_W_per_m_K": 0.98}, "structure": {"cell": {"a": 3.52, "c": 18.076}, "sites": [["Cu", "3a", 0, 0, 0], ["Rh", "3a", 0, 0, 0.1491], ["S", "3a", 0, 0, 0.4037], ["S", "3a", 0, 0, 0.8801]], "relaxed_in": "r²SCAN", "starting_structure": "a calculated one from the Alexandria database"}, "ground_state": {"method": "r²SCAN", "program": "dft", "energy_above_hull_meV_per_atom": 43, "magnetic_order": "none"}, "run_times": {"this_property": ["r²SCAN relaxation in a fixed cell for the elastic constants, 4 runs (4 atoms, 21×21×21 k-mesh): from 22 s to 1.8 min (both of those: 4 steps) on 16 vCPUs, summing to 4.2 min."]}}